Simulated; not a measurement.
{"formula": "HgSe", "space_group": "P3_221", "property": "point defect", "of": {"defect": "Li on Hg's site"}, "method": {"name": "r²SCAN+rVV10 supercell at one k-point, searched from several starting structures in PBEsol, corrected for its size, and set against HSE06's band edges", "program": "VASP 6.6.1, with our DFT code for the band edges and the permittivity, and pydefect 0.10.1 for the correction", "known_error": "Twenty-four acceptors' levels were 0.26 eV from measured ones on average, and mostly too deep; formation energies were 0.5 eV off for Schottky and Frenkel pairs, nearly all in halides, and a like calculation of neutral oxygen vacancies was 0.8 eV off."}, "notes": ["Charges from +1 to −1 were calculated, in a supercell of 54 atoms whose images lie 12.3 Å apart. There, at one mean-value k-point, away from Γ, VASP relaxed ten defect structures with PBEsol, and then, with r²SCAN+rVV10, the best at each charge that the defect held. A relaxation stops, often at its first step in the second functional, once it is predicted to gain under 4 meV more in the first or 8 meV in the second, and that gain is counted. One that runs out of steps may have up to 50 meV left. The size correction (after Kumagai and Oba) uses a static permittivity of 20 to 29 by axis.", "This Li has no valence electron left to give once the defect's charge is −1, so at +1 the further holes are on the host's atoms. Only the nearest neighbours are listed, so longer bonds may be left out.", "The remaining notes are on the crystal's structure and ground state.", "Without spin–orbit coupling, a narrow gap in r²SCAN+rVV10 of a compound of Sb, Te, Hg or Tl can be too wide as well as too narrow."], "caution": "Some of these results are doubtful; see the notes after them.", "values": {"host_band_gap_eV": 1.42, "stable_charges": [1, -1], "further_charges_may_be_stable": true, "transition_levels": [{"charges": "+1/-1", "above_valence_band_eV": 0.3, "below_conduction_band_eV": 1.12}], "formation_energy_with_fermi_level_at_valence_band_top_eV": {"+1": 0.44, "-1": 1.03}, "formation_energy_with_fermi_level_in_mid_gap_eV": 0.32, "growth_for_these_energies": {"favours_the_defect": "most", "chemical_potentials_from_elements_at_0_K_eV": {"Li": -2.13, "Hg": -0.51}, "in_equilibrium_with": ["elemental Se", "solid Li₂Se from the Materials Project"]}}, "structure": {"cell": {"a": 4.299, "c": 9.793}, "sites": [["Hg", "3a", 0.3041, 0, "2/3"], ["Se", "3b", 0.4857, 0, "1/6"]], "relaxed_in": "r²SCAN+rVV10", "starting_structure": "a calculated one from the Materials Project"}, "ground_state": {"method": "r²SCAN+rVV10", "program": "our DFT code", "energy_above_hull_meV_per_atom": 0, "magnetic_order": "none"}, "notes_on_the_results": {"notes": ["Aligned by the mean electrostatic potential, HSE06's valence-band top lies 0.24 eV below r²SCAN+rVV10's, and its conduction-band bottom 0.16 eV above r²SCAN+rVV10's, whose gap is 1.02 eV with the supercell's settings. These values leave out spin–orbit coupling, which narrows the ground state's gap by 0.02 eV. Unless it is said below, a deep level stays put while those edges move, so its depth changes by that edge's shift.", "The level (+1/−1) is where those two charges cross, but the charge 0 may be stable between them, since the search for a trapped hole found only one that has at most a quarter of its orbital on any one atom, and whose depth this method can't give. The charge of +1 may not be stable at all, since the state at a charge of 0 may lie lower.", "At a charge of −1, it has 4 Se at 2.57 to 2.85 Å, where Hg had 2 Se at 2.52 Å, and lies 0.4 Å off the site. At a charge of +1, it has 5 Se at 2.56 to 3.08 Å, where Hg had 3 Se at 2.52 to 3.12 Å, and lies 0.7 Å off the site, and 2 Hg atoms have moved 0.7 to 1.0 Å off their sites, and two Se have formed a bond of 2.39 Å.", "These further numbers aren't settled. At a charge of 0 the search for a trapped hole found one that is bound by 0.05 eV, but only 23% of it lies on its leading atom. The distortion that traps the hole costs 0.45 eV, so that its light would peak at 0.92 eV.", "With the Fermi level less than 0.39 eV below the conduction-band bottom its energy is below zero, so it would form until it had pushed the Fermi level back."]}, "run_times": {"this_property": ["Our DFT code, r²SCAN single point, 2 runs (6 atoms): 6 s (81 k-points) and 8 s (243 k-points) on 4 vCPUs.", "Our DFT code, r²SCAN single point with band energies, 5 runs (6 atoms): from 3 s (81 k-points, bands at 19 k-points) to 16 s (81 k-points, bands at 69 k-points) on 4 vCPUs, summing to 39 s.", "Our DFT code, HSE06 single point with band energies (6 atoms, 144 k-points, bands at 2 k-points): 47 s on 16 vCPUs (AMD EPYC).", "Our DFT code, r²SCAN DFPT Γ-point phonons, permittivity and Born charges with their ground state (6 atoms, 196 k-points, further k-points of its own for the field's response): 79 s on 4 vCPUs (AMD EPYC 9R45).", "pydefect, finite-size charge corrections, 12 runs: 2 to 4 s each on 4 vCPUs, summing to 31 s.", "Its runs, timed or not, include those on the perfect crystal, and any on an element, but not those behind its hull of competing phases."]}}